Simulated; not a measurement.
{"formula": "CuMg30NiO32", "space_group": "P4/mmm", "property": "electric field gradients and quadrupole couplings", "method": {"name": "r²SCAN+U (U = 3 eV on Cu and 2.4 eV on Ni)", "program": "our DFT code", "known_error": "In our tests on 74 crystals, none a known magnet or with a U, 83 quadrupole couplings lay typically 10% from the measured ones, but small ones can be far off, and in four salts with nearly degenerate d orbitals Fe's Mössbauer splittings were mostly 1.6 to 3 times too large."}, "notes": ["The gradients are for atoms at rest. Vzz is the tensor's principal value of largest size. A coupling is the size of eQVzz/h, for the isotope's tabulated quadrupole moment Q (Stone, IAEA, INDC(NDS)-0833, 2021). A site's number counts its element's sites in the structure's order.", "The gradient at Ni is less sure than the known error says. In our repeats of gradients over 0.3 × 10²¹ V/m² that passed our other checks, our DFT code's and VASP's sizes differed by over a quarter at 17 of 48 sites of Ni and 12 of 44 of Ir, against 4% of all others.", "The gradients are those of the magnetic state, whose order, uneven filling of the orbitals or slight distortion can give a site a gradient or an asymmetry that the structure's symmetry forbids. Where it makes a site's atoms differ, the largest is given. An NQR line leaves out the hyperfine field of that order, which would split it.", "The remaining notes are on the crystal's structure and ground state.", "In our tests on ten oxides and oxychlorides of divalent Cu, the gap in r²SCAN with a U missed measured ones by 0.4 eV on average, and was from 1.0 too narrow to 0.4 too wide.", "r²SCAN+U can choose the wrong magnetic order, or give one to a crystal that really has none.", "Where Cu is beyond divalent, the gap and the moments can be false: r²SCAN with a U gave both to LaCuO₃, whose films are paramagnetic metals (Wang et al., arXiv:2504.07369, 2025)."], "caution": "Some of these results are doubtful; see the notes after them.", "values": {"sites": {"Cu": {"Vzz_1e21_V_per_m2": 27.0, "asymmetry": 0.0, "Vzz_axis": "along c (towards a neighbouring O)", "isotope": "63Cu", "quadrupole_coupling_size_MHz": 144, "highest_NQR_line_MHz": 71.9}, "Mg1": {"Vzz_1e21_V_per_m2": 1.27, "asymmetry": 0.0, "isotope": "25Mg", "quadrupole_coupling_size_MHz": 6.13, "highest_NQR_line_MHz": 1.84}, "Mg2": {"Vzz_1e21_V_per_m2": -0.114, "asymmetry": 0.0, "isotope": "25Mg", "quadrupole_coupling_size_MHz": 0.549, "highest_NQR_line_MHz": 0.165}, "Mg3": {"Vzz_1e21_V_per_m2": -0.41, "asymmetry": 0.94, "isotope": "25Mg", "quadrupole_coupling_size_MHz": 1.99, "highest_NQR_line_MHz": 0.531}, "Mg4": {"Vzz_1e21_V_per_m2": -0.74, "asymmetry": 0.37, "isotope": "25Mg", "quadrupole_coupling_size_MHz": 3.56, "highest_NQR_line_MHz": 1.04}, "Mg5": {"Vzz_1e21_V_per_m2": 0.23, "asymmetry": 0.77, "isotope": "25Mg", "quadrupole_coupling_size_MHz": 1.08, "highest_NQR_line_MHz": 0.298}, "Mg6": {"Vzz_1e21_V_per_m2": -0.139, "asymmetry": 0.43, "isotope": "25Mg", "quadrupole_coupling_size_MHz": 0.67, "highest_NQR_line_MHz": 0.194}, "Mg7": {"Vzz_1e21_V_per_m2": -0.177, "asymmetry": 0.88, "isotope": "25Mg", "quadrupole_coupling_size_MHz": 0.853, "highest_NQR_line_MHz": 0.23}, "Mg8": {"Vzz_1e21_V_per_m2": -0.169, "asymmetry": 0.06, "isotope": "25Mg", "quadrupole_coupling_size_MHz": 0.812, "highest_NQR_line_MHz": 0.243}, "Ni": {"Vzz_1e21_V_per_m2": 0.107, "asymmetry": 0.0, "isotope": "61Ni", "quadrupole_coupling_size_MHz": 0.418, "highest_NQR_line_MHz": 0.209}, "O1": {"Vzz_1e21_V_per_m2": 4.56, "asymmetry": 0.0, "isotope": "17O", "quadrupole_coupling_size_MHz": 2.82, "highest_NQR_line_MHz": 0.847}, "O2": {"Vzz_1e21_V_per_m2": 2.31, "asymmetry": 0.0, "isotope": "17O", "quadrupole_coupling_size_MHz": 1.43, "highest_NQR_line_MHz": 0.43}, "O3": {"Vzz_1e21_V_per_m2": 0.139, "asymmetry": 0.71, "isotope": "17O", "quadrupole_coupling_size_MHz": 0.086, "highest_NQR_line_MHz": 0.024}, "O4": {"Vzz_1e21_V_per_m2": 1.65, "asymmetry": 0.19, "isotope": "17O", "quadrupole_coupling_size_MHz": 1.02, "highest_NQR_line_MHz": 0.304}, "O5": {"Vzz_1e21_V_per_m2": -0.25, "asymmetry": 0.34, "isotope": "17O", "quadrupole_coupling_size_MHz": 0.157, "highest_NQR_line_MHz": 0.046}, "O6": {"Vzz_1e21_V_per_m2": 2.41, "asymmetry": 0.04, "isotope": "17O", "quadrupole_coupling_size_MHz": 1.49, "highest_NQR_line_MHz": 0.448}, "O7": {"Vzz_1e21_V_per_m2": -0.109, "asymmetry": 0.27, "isotope": "17O", "quadrupole_coupling_size_MHz": 0.068, "highest_NQR_line_MHz": 0.02}, "O8": {"Vzz_1e21_V_per_m2": 0.124, "asymmetry": 0.86, "isotope": "17O", "quadrupole_coupling_size_MHz": 0.077, "highest_NQR_line_MHz": 0.021}}}, "structure": {"cell": {"a": 8.425, "c": 8.376}, "sites": [["Cu", "1a", 0, 0, 0], ["Mg", "1b", 0, 0, 0.5], ["Mg", "1d", 0.5, 0.5, 0.5], ["Mg", "2e", 0, 0.5, 0.5], ["Mg", "2f", 0, 0.5, 0], ["Mg", "4j", 0.2501, 0.2501, 0], ["Mg", "4k", 0.2499, 0.2499, 0.5], ["Mg", "8s", 0.2509, 0, 0.2481], ["Mg", "8t", 0.2506, 0.5, 0.2493], ["Ni", "1c", 0.5, 0.5, 0], ["O", "2g", 0, 0, 0.2428], ["O", "2h", 0.5, 0.5, 0.2517], ["O", "4i", 0, 0.5, 0.2511], ["O", "4l", 0.257, 0, 0], ["O", "4m", 0.2479, 0, 0.5], ["O", "4n", 0.2495, 0.5, 0], ["O", "4o", 0.2499, 0.5, 0.5], ["O", "8r", 0.2498, 0.2498, 0.2498]], "relaxed_in": "r²SCAN+U (U = 3 eV on Cu and 2.4 eV on Ni)", "starting_structure": "a calculated one from the Materials Project"}, "ground_state": {"method": "r²SCAN+U", "program": "our DFT code", "energy_above_hull_meV_per_atom": 7, "magnetic_order": "ferrimagnetic", "kind_of_order_is_decided_in_this_method": false}, "notes_on_the_results": {"notes": ["By Löwdin's projections, Cu's d orbitals hold 9.29 electrons, and dxy + dx²−y² − (dxz + dyz)/2 − dz² is +0.69, with z along the axis of Vzz. These counts move charge from anions to cations, so they compare only between sites with like neighbours, and to about 0.03 electron. A positive imbalance makes Vzz more positive, but uneven p orbitals, which aren't counted, often outweigh it.", "Where the asymmetry is near 1, Vzz's sign and axis say little.", "The remaining notes are on the crystal's structure and ground state.", "The magnetic order is undecided, since the lowest states are too close to rank with confidence.", "The electrons with a U may settle in several states, and this is the lowest that a search found in this cell."]}, "run_times": {"this_property": ["Our DFT code, r²SCAN+U single point with electric field gradients (64 atoms, 150 k-points, spin-polarised): 98 s on 16 vCPUs (Intel Xeon).", "Our DFT code, r²SCAN+U single point (64 atoms, 150 k-points, spin-polarised): 4.7 min on 16 vCPUs (Intel Xeon).", "Together these used 1.7 vCPU-hours."]}}